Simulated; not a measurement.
{"formula": "K2PdBrF3", "space_group": "Amm2", "property": "refractive index and optical absorption", "method": {"name": "r²SCAN by independent particles, moved to HSE06's gap, without excitons, local fields, phonons or spin–orbit coupling", "program": "dft", "known_error": "In our tests on 54 crystals with direct gaps over 1.2 eV, it missed the refractive index measured below the gap by 3% on average, while Abbe numbers were about a quarter too high, and absorption near the edge was often only half the measured."}, "notes": ["If this gap lies between the filled and the empty d levels of Pd, excitations within that shell can absorb light far below it.", "The onsets share the error of HSE06's gap. We have no test on such crystals, and in our tests on nine compounds of Pd, Pt or Ir without moments, none an oxide, fluoride or chloride, HSE06 missed the measured gap by 0.3 eV on average, either way.", "Coordinates of k are in the reciprocal axes of the conventional cell.", "The remaining notes are on the crystal's structure and ground state.", "In our tests on compounds of Rh, Ir, Pd, Pt or Au with oxygen or a halogen, the gap in r²SCAN was typically 30 to 50% narrower than HSE06's, which may itself be too wide."], "structure": {"cell": {"a": 3.655, "b": 10.004, "c": 7.706}, "sites": [["K", "4d", 0, 0.2052, 0], ["Pd", "2b", 0.5, 0, 0.289], ["Br", "2b", 0.5, 0, 0.5997], ["F", "2b", 0.5, 0, 0.0266], ["F", "4e", 0.5, 0.1974, 0.2786]], "relaxed_in": "r²SCAN", "starting_structure": "a calculated one, made by putting other elements into a structure from the Materials Project or the Crystallography Open Database and relaxing it with the learned potential PET-OMat"}, "values": {"refractive_index_at_long_wavelengths": 1.7, "electronic_permittivity": 2.89, "refractive_index_at_589_nm": 1.74, "refractive_index_at_589_nm_by_polarisation": {"along a": 1.63, "along b": 1.71, "along c": 1.88}, "birefringence_at_long_wavelengths": 0.207, "birefringence_at_589_nm": 0.245, "abbe_number": null, "onset_of_direct_absorption_at_1_per_μm_eV": 3.33, "onset_above_band_gap_eV": 0.76, "onset_of_direct_absorption_at_10_per_μm_eV": 3.97, "direct_absorption_at_589_nm_per_μm": 0, "efficiency_of_an_ideal_solar_cell_0.5_μm_thick_by_direct_absorption_percent": 2.2}, "ground_state": {"method": "r²SCAN", "program": "dft", "energy_above_hull_meV_per_atom": 5, "magnetic_order": "none"}, "notes_on_the_results": {"notes": ["Every transition is moved up by 1.23 eV, which makes the least direct gap 2.58 eV, as in HSE06. That is also its band gap, to within 0.02 eV.", "The transition across r²SCAN's least direct gap, at the zone-boundary point k = (0, 1, 0), is forbidden or nearly so: its Kane energy 2|p|²/m is under 0.01 eV. The first transition at that point whose mean Kane energy is 1 eV or more lies 2.68 eV higher.", "Direct absorption that is under 1 per μm, but can still matter in a thick piece, begins at the least direct gap of 2.58 eV.", "Some polarisation reaches 1 per μm at 3.09 eV, but from 4.11 to 4.68 eV none does, and only at 5.36 eV do they all. By axis, it is first reached at 5.36 eV along a, 3.39 eV along b and 3.09 eV along c. In between, the strongest absorption falls back to 0.51 per μm, at 4.68 eV.", "Up to 10 eV, the mean ε₂, smoothed by 0.1 eV, has peaks of 0.57 at 3.9 eV, 4.0 at 5.5 eV, 2.1 at 6.5 eV and 3.3 at 7.3 eV.", "The mean index rises by 0.0339 from 656 to 486 nm, for an Abbe number of 21.8, which doesn't count, since the crystal absorbs at or near those wavelengths.", "The mean indices, the absorption, its onsets and the efficiency are from n and k averaged over the three principal polarisations, whose permittivities are the eigenvalues of the complex tensor. The electronic permittivity is the mean of those eigenvalues in the static limit, and so needn't be the mean index squared.", "Sunlight (AM1.5G) offers 5.4 mA/cm² above the band gap of 2.57 eV, of which a film 500 nm thick on a mirror, with no reflection at its front, absorbs 1.1. With only the radiative loss of a perfect absorber with that gap, a film's efficiency would be 2.2%.", "At photon energies where a polarisation has a negative ε₁ and an ε₂ under 0.05, it reflects light and hardly absorbs it, so its k counts as zero in the absorption, the onsets and the efficiency.", "The remaining notes are on the crystal's structure and ground state.", "The crystal lies 5 meV per atom above another structure of this formula, one from our own calculations in space group Cmcm."]}, "run_times": {"this_property": ["HSE06 single point with band energies (7 atoms, 128 k-points, bands at 1 k-point): 19 s on 16 vCPUs (Intel Xeon).", "r²SCAN single point with independent-particle optics (7 atoms, 120 k-points, 60-point k-mesh for the optics, 65 bands, k·p interpolation between the k-points): 50 s on 4 vCPUs (Intel Xeon).", "r²SCAN single point with independent-particle optics (7 atoms, 120 k-points, 1 k-point for the optics, 16 empty bands): 8 s on 4 vCPUs (AMD EPYC).", "Together these used 8.9 vCPU-minutes."]}}